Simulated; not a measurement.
{"formula": "BeCl2·4H2O", "space_group": "P2_1/c", "property": "electric field gradients and quadrupole couplings", "method": {"name": "r²SCAN+rVV10", "program": "dft", "known_error": "In our tests on 74 crystals, 83 quadrupole couplings of various elements lay typically 10% from the measured ones, and within 25% four times in five, though small ones can be far off."}, "notes": ["The gradients are for atoms at rest. Vzz is the tensor's principal value of largest size. A coupling is the size of eQVzz/h, for the isotope's tabulated quadrupole moment Q (Stone, IAEA, INDC(NDS)-0833, 2021). A site's number counts its element's sites in the structure's order.", "Our tests had no ²H. Where water or a CH₃, NH₃ or NH₄ group turns, a measured coupling is an average, and can be far smaller.", "The remaining notes are on the crystal's structure and ground state.", "In a crystal of molecules, the gap in r²SCAN+rVV10 was typically 35 to 45% narrower than by G₀W₀ in our tests."], "structure": {"cell": {"a": 6.551, "b": 12.863, "c": 7.801, "beta": 103.56}, "sites": [["Be", "4e", 0.1838, 0.0972, 0.2557], ["O", "4e", 0.0376, 0.5945, 0.3898], ["O", "4e", 0.1461, 0.144, 0.4372], ["O", "4e", 0.2855, 0.5175, 0.786], ["O", "4e", 0.339, 0.1716, 0.176], ["H", "4e", 0.004, 0.1675, 0.4433], ["H", "4e", 0.1179, 0.6584, 0.4307], ["H", "4e", 0.1381, 0.5395, 0.3756], ["H", "4e", 0.2195, 0.124, 0.558], ["H", "4e", 0.2595, 0.5752, 0.8611], ["H", "4e", 0.3601, 0.1547, 0.0583], ["H", "4e", 0.4132, 0.5354, 0.7446], ["H", "4e", 0.4725, 0.1933, 0.2546], ["Cl", "4e", 0.2787, 0.7073, 0.0177], ["Cl", "4e", 0.3183, 0.0762, 0.8148]], "relaxed_in": "r²SCAN+rVV10", "starting_structure": "a calculated one from the Materials Project"}, "values": {"sites": {"Be": {"Vzz_1e21_V_per_m2": 0.079, "asymmetry": 0.45, "isotope": "9Be", "quadrupole_coupling_size_MHz": 0.101, "highest_NQR_line_MHz": 0.052}, "O1": {"Vzz_1e21_V_per_m2": -14.1, "asymmetry": 0.59, "isotope": "17O", "quadrupole_coupling_size_MHz": 8.71, "highest_NQR_line_MHz": 2.46}, "O2": {"Vzz_1e21_V_per_m2": -14.4, "asymmetry": 0.54, "isotope": "17O", "quadrupole_coupling_size_MHz": 8.91, "highest_NQR_line_MHz": 2.54}, "O3": {"Vzz_1e21_V_per_m2": -14.7, "asymmetry": 0.53, "isotope": "17O", "quadrupole_coupling_size_MHz": 9.12, "highest_NQR_line_MHz": 2.61}, "O4": {"Vzz_1e21_V_per_m2": -14.3, "asymmetry": 0.62, "isotope": "17O", "quadrupole_coupling_size_MHz": 8.86, "highest_NQR_line_MHz": 2.49}, "H1": {"Vzz_1e21_V_per_m2": 3.11, "asymmetry": 0.16, "isotope": "2H", "quadrupole_coupling_size_MHz": 0.215, "highest_NQR_line_MHz": 0.17}, "H2": {"Vzz_1e21_V_per_m2": 3.23, "asymmetry": 0.15, "isotope": "2H", "quadrupole_coupling_size_MHz": 0.223, "highest_NQR_line_MHz": 0.176}, "H3": {"Vzz_1e21_V_per_m2": 3.13, "asymmetry": 0.15, "isotope": "2H", "quadrupole_coupling_size_MHz": 0.216, "highest_NQR_line_MHz": 0.17}, "H4": {"Vzz_1e21_V_per_m2": 3.24, "asymmetry": 0.15, "isotope": "2H", "quadrupole_coupling_size_MHz": 0.224, "highest_NQR_line_MHz": 0.177}, "H5": {"Vzz_1e21_V_per_m2": 3.32, "asymmetry": 0.15, "isotope": "2H", "quadrupole_coupling_size_MHz": 0.229, "highest_NQR_line_MHz": 0.181}, "H6": {"Vzz_1e21_V_per_m2": 3.36, "asymmetry": 0.13, "isotope": "2H", "quadrupole_coupling_size_MHz": 0.232, "highest_NQR_line_MHz": 0.182}, "H7": {"Vzz_1e21_V_per_m2": 3.05, "asymmetry": 0.17, "isotope": "2H", "quadrupole_coupling_size_MHz": 0.21, "highest_NQR_line_MHz": 0.167}, "H8": {"Vzz_1e21_V_per_m2": 3.37, "asymmetry": 0.14, "isotope": "2H", "quadrupole_coupling_size_MHz": 0.233, "highest_NQR_line_MHz": 0.183}, "Cl1": {"Vzz_1e21_V_per_m2": -2.08, "asymmetry": 0.51, "Vzz_axis": "at 53° to the line to its nearest atom, an H", "isotope": "35Cl", "quadrupole_coupling_size_MHz": 4.11, "highest_NQR_line_MHz": 2.14}, "Cl2": {"Vzz_1e21_V_per_m2": 2.51, "asymmetry": 0.7, "Vzz_axis": "at 45° to the line to its nearest atom, an H", "isotope": "35Cl", "quadrupole_coupling_size_MHz": 4.96, "highest_NQR_line_MHz": 2.67}}}, "ground_state": {"method": "r²SCAN+rVV10", "program": "dft", "energy_above_hull_meV_per_atom": 0, "magnetic_order": "none"}, "notes_on_the_results": {"notes": ["By Löwdin's projections, Cl1's p orbital along the axis of Vzz holds 1.91 electrons, and the two across it 1.85 each on average; Cl2's p orbital along the axis of Vzz holds 1.82 electrons, and the two across it 1.89 each on average. These counts move charge from anions to cations, so they compare only between sites with like neighbours, and to about 0.03 electron. In our tests an imbalance of under 0.2 electron followed the gradient poorly."]}, "run_times": {"this_property": ["r²SCAN+rVV10 single point with electric field gradients (60 atoms, 60 k-points): 17 s on 16 vCPUs (AMD EPYC).", "r²SCAN+rVV10 single point (60 atoms, 60 k-points): 27 s on 16 vCPUs (AMD EPYC).", "Together these used 12 vCPU-minutes."]}}